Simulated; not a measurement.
{"formula": "BeH2", "space_group": "Ibam", "property": "spin–orbit splittings at the band edges", "method": {"name": "r²SCAN with spin–orbit coupling", "program": "our DFT code", "known_error": "In our tests on 11 semiconductors with no atom heavier than tellurium, r²SCAN's split-off energies were typically 5% under the measured ones (in Carrier and Wei, arXiv:cond-mat/0403409), while its gaps are usually too narrow, and its spin splittings have had only one test against measurement (Sakano et al., arXiv:1205.3005)."}, "notes": ["The bands, and so the gap, were made self-consistent with spin–orbit coupling, with no atom moved.", "The crystal has an inversion, which with time reversal keeps every level twofold, so no band's spins are split.", "Coordinates of k are in the reciprocal axes of the conventional cell.", "The remaining notes are on the crystal's structure and ground state.", "The gap in r²SCAN is typically 20 to 30% too narrow, by our tests."], "caution": "The crystal's structure or ground state is in some doubt; see the notes after the results.", "structure": {"cell": {"a": 4.102, "b": 8.953, "c": 7.635}, "sites": [["Be", "4a", 0, 0, 0.25], ["Be", "8j", 0.1225, 0.1681, 0], ["H", "8j", 0.2228, 0.8109, 0], ["H", "16k", 0.2252, 0.0883, 0.1518]], "relaxed_in": "r²SCAN", "starting_structure": "a measured one from the Crystallography Open Database"}, "values": {"r²SCAN_gap_without_the_coupling_eV": 6.0, "r²SCAN_gap_with_the_coupling_eV": 6.0, "valence_top_at": "zone-boundary point k = (0, 1, 0)", "conduction_bottom_at": "zone-boundary point k = (0, 1, 0)", "valence_spin_splitting_meV": 0, "valence_spin_splitting_coefficient_α_eV_Å": 0, "conduction_spin_splitting_meV": 0, "conduction_spin_splitting_coefficient_α_eV_Å": 0}, "ground_state": {"method": "r²SCAN", "program": "our DFT code", "energy_above_hull_meV_per_atom": 0, "magnetic_order": "none"}, "notes_on_the_results": {"notes": ["Without the coupling, neither edge is a threefold level that lies clear of the other bands, so no split-off energy is given.", "The remaining notes are on the crystal's structure and ground state.", "Only estimates put some other structures of this formula higher, so one may still be lower. They rest partly on a stored DFT result in ABINIT's r²SCAN, shifted by a fit to the scale of our DFT code's r²SCAN, and partly on a structure that a learned potential relaxed, and DFT didn't."]}, "run_times": {"this_property": ["Our DFT code, r²SCAN+SOC single point with band energies (18 atoms, 81 k-points, with a search for the band edges over many further k-points): 5 s on 16 vCPUs (AMD EPYC)."]}}